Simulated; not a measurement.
{"formula": "Ba2ZrS4", "space_group": "I4/mmm", "property": "electronic permittivity and Born charges", "method": {"name": "HSE06 perturbation theory, with the ions held, on the structure from r²SCAN+rVV10", "program": "dft", "known_error": "In our tests of HSE06 on 19 crystals without moments, the electronic permittivity was typically 2% from the measured one, and at worst 35% too low."}, "notes": ["The indices and the reflectance, at normal incidence, hold well below the gap and above the vibrations, and the polarisability is by Clausius and Mossotti's relation. A single permittivity is a mean over directions, and the single index and the reflectance follow from the mean electronic permittivity. The principal indices are listed lowest first, and the birefringence is their spread.", "Tensors have x along a and y in the plane of a and b, and a Born tensor is that of the atom at its site's listed position, with a row for each direction of the field. An element's sites are numbered in the structure's order.", "The structure's stability wasn't tested in HSE06."], "caution": "Some of these results are doubtful; see the notes after them.", "structure": {"cell": {"a": 4.96, "c": 15.76}, "sites": [["Ba", "4e", 0, 0, 0.3582], ["Zr", "2a", 0, 0, 0], ["S", "4c", 0, 0.5, 0], ["S", "4e", 0, 0, 0.1636]], "relaxed_in": "r²SCAN+rVV10", "starting_structure": "a calculated one from the Materials Project"}, "values": {"electronic_permittivity": 6.02, "refractive_index": 2.45, "principal_refractive_indices": [2.385, 2.487, 2.487], "birefringence": 0.102, "reflectance_below_the_gap": 0.177, "electronic_polarisability_Å3_per_formula_unit": 29.0, "electronic_permittivity_tensor": [[6.18, 0, 0], [0, 6.18, 0], [0, 0, 5.69]], "born_charges_e": [{"site": "Ba", "mean": 2.72, "tensor": [[2.58, 0, 0], [0, 2.58, 0], [0, 0, 3.0]]}, {"site": "Zr", "mean": 6.8, "tensor": [[7.56, 0, 0], [0, 7.56, 0], [0, 0, 5.27]]}, {"site": "S1", "mean": -3.24, "tensor": [[-2.24, 0, 0], [0, -5.96, 0], [0, 0, -1.52]]}, {"site": "S2", "mean": -2.88, "tensor": [[-2.26, 0, 0], [0, -2.26, 0], [0, 0, -4.12]]}]}, "ground_state": {"method": "r²SCAN+rVV10", "program": "dft", "energy_above_hull_meV_per_atom": 0, "magnetic_order": "none"}, "notes_on_the_results": {"notes": ["Where the gap without exact exchange is narrow or closed, as it is here, HSE06's electronic permittivity can be far off.", "The remaining notes are on the crystal's structure and ground state.", "At its size, the gap in r²SCAN+rVV10 is typically 20 to 40% too narrow, by our tests, and can be under half the real one."]}, "run_times": {"this_property": ["HSE06 single point (7 atoms, 36 k-points): 22 s on 16 vCPUs (AMD EPYC).", "HSE06 DFPT permittivity and Born charges with their ground state, 2 runs (7 atoms): 6.4 min (36 k-points) and 11 min (147 k-points) on 16 vCPUs.", "Together these used 4.8 vCPU-hours."]}}